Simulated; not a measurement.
{"formula": "Mg3V2O8", "space_group": "R-3m", "property": "Seebeck coefficient against doping and temperature", "of": {"carriers": "holes"}, "method": {"name": "Boltzmann equation at a constant relaxation time, on HSE06's bands with spin–orbit coupling, as our own script fitted them to its levels and r²SCAN's", "program": "The DFT code and BoltzTraP2 26.3.1", "known_error": "In our only tests with gaps over 1 eV in r²SCAN, on three oxides and TiCoSb, whose gaps reach 2.2 eV, it fell short of all 14 measured coefficients, typically by a third."}, "notes": ["BoltzTraP2 interpolated the bands from 176 k-points that symmetry leaves distinct, and misses further points near the edges by about 1 meV.", "Each mass is that of one parabolic band with as many holes and the same conductivity or Seebeck coefficient.", "The values without an axis are for grains of all orientations side by side.", "While one sign of carrier conducts, the coefficient depends on how the relaxation time changes with energy, and not on its length. The second set of values has scattering in proportion to the density of states, which in doped crystals missed measurements by more, nearly always falling short, and sometimes had the wrong sign.", "Doping only moves the Fermi level in the static crystal's bands, which is crude at 10²¹ per cm³. Phonon drag and polarons are left out, and whether the crystal can be so doped or so heated isn't calculated.", "The remaining notes are on the crystal's structure and ground state.", "In our tests on thirteen oxides of pentavalent V, the gap in r²SCAN was from 13% narrower than the measured one to 30% wider, and more often wider."], "caution": "Some of these results are doubtful; see the notes after them.", "values": {"net_doping_per_cm3": [1e+18, 1e+19, 1e+20, 1e+21], "seebeck_coefficient_microvolt_per_K": {"300 K": [764, 565, 367, 172], "600 K": [822, 624, 425, 227], "900 K": [853, 655, 456, 258]}, "seebeck_coefficient_with_scattering_by_density_of_states_microvolt_per_K": {"300 K": [745, 547, 350, 165], "600 K": [831, 633, 435, 241], "900 K": [859, 661, 462, 264]}, "seebeck_coefficient_by_axis_microvolt_per_K": {"a": {"300 K": [783, 584, 386, 192], "600 K": [842, 643, 445, 246], "900 K": [869, 670, 472, 272]}, "c": {"300 K": [755, 556, 358, 162], "600 K": [810, 612, 413, 215], "900 K": [842, 643, 445, 246]}}, "conductivity_over_relaxation_time_1e18_per_ohm_m_s": {"300 K": [0.009, 0.09, 0.89, 8.4], "600 K": [0.0075, 0.075, 0.75, 7.2], "900 K": [0.0067, 0.067, 0.67, 6.5]}, "conductivity_over_relaxation_time_by_axis_1e18_per_ohm_m_s": {"a": {"300 K": [0.0044, 0.044, 0.44, 4.3], "600 K": [0.0043, 0.043, 0.43, 4.3], "900 K": [0.0042, 0.042, 0.42, 4.2]}, "c": {"300 K": [0.018, 0.18, 1.8, 16], "600 K": [0.014, 0.14, 1.4, 13], "900 K": [0.012, 0.12, 1.2, 11]}}, "fermi_level_below_the_valence_band_top_eV": {"300 K": [-0.17, -0.11, -0.05, 0.02], "600 K": [-0.39, -0.27, -0.15, -0.03], "900 K": [-0.63, -0.45, -0.27, -0.08]}, "conductivity_mass_in_electron_masses": {"300 K": [3.1, 3.1, 3.2, 3.4], "600 K": [3.8, 3.8, 3.8, 3.9], "900 K": [4.2, 4.2, 4.2, 4.3]}, "seebeck_mass_in_electron_masses": {"300 K": [8.1, 8.1, 8.1, 7.5], "600 K": [6.4, 6.4, 6.3, 6.1], "900 K": [5.4, 5.4, 5.4, 5.2]}, "highest_power_factor_over_relaxation_time_1e10_W_per_m_K2_s": {"300 K": 25, "600 K": 37, "900 K": 43}, "doping_at_that_power_factor_per_cm3": {"300 K": 1e+21, "600 K": 1e+21, "900 K": 1e+21}, "seebeck_coefficient_at_that_power_factor_microvolt_per_K": {"300 K": 176, "600 K": 227, "900 K": 258}, "gap_of_these_bands_eV": 4.97}, "structure": {"cell": {"a": 5.992, "c": 13.728}, "sites": [["Mg", "9d", 0.5, 0, 0.5], ["V", "6c", 0, 0, 0.3759], ["O", "6c", 0, 0, 0.2445], ["O", "18h", 0.154, 0.846, 0.5824]], "relaxed_in": "r²SCAN", "starting_structure": "a calculated one from the Materials Project"}, "ground_state": {"method": "r²SCAN", "program": "dft", "energy_above_hull_meV_per_atom": 19, "magnetic_order": "none"}, "notes_on_the_results": {"notes": ["The bands are r²SCAN's, corrected by a fit to HSE06's own levels at 40 k-points. Near the edges the fit misses a point that is left out of it by about 1 meV, on average.", "The bands have a gap of 4.97 eV, against a gap of 3.72 eV in r²SCAN with spin–orbit coupling.", "Within 0.3 eV of their top, the valence bands have maxima at Γ (one valley), at the zone-boundary point k = (0.5, 0, 0.5) (3 valleys) and at Γ (one valley, shared by 2 bands, 0.20 eV lower). Here k is in the reciprocal axes of the conventional cell. Valleys with a barrier of under 15 meV between them count as one.", "The highest power factor is sought among the dopings of 10¹⁷ to 10²¹ per cm³ that give the coefficient the carriers' own sign, and leave the Fermi level within 0.5 eV of the gap. At 600 and 900 K it is still rising at one of those limits.", "The remaining notes are on the crystal's structure and ground state.", "The crystal lies 19 meV per atom above another structure of this formula, one from the Materials Project in space group Cmce."]}, "run_times": {"this_property": ["r²SCAN+SOC single point with band energies, 3 runs (13 atoms, 4×4×4 k-mesh): from 12 s (bands at 44 k-points) to 19 s (bands at 84 k-points) on 16 vCPUs (AMD EPYC), summing to 46 s.", "r²SCAN+SOC single point with band energies, 2 runs (13 atoms, 4×4×4 k-mesh): 11 s (bands at 4 k-points) and 12 s (bands at 6 k-points) on 4 vCPUs (AMD EPYC).", "Gaussian-process model of a hybrid's correction to the bands, 3 runs: 1 to 2 s each on 4 vCPUs (AMD EPYC), summing to 4 s.", "HSE06+SOC single point with band energies, 2 runs (13 atoms, 3×3×3 k-mesh, light settings): 93 s (bands at 15 k-points) and 97 s (bands at 19 k-points) on 16 vCPUs (AMD EPYC).", "BoltzTraP2, band interpolation and Boltzmann transport (13 atoms, 15 bands, 176 irreducible k-points): 7 s on 4 vCPUs (AMD EPYC).", "BoltzTraP2, band interpolation and search for valleys (13 atoms, 15 bands, 176 irreducible k-points): 3 s on 4 vCPUs (AMD EPYC).", "Together these used 65 vCPU-minutes."]}}